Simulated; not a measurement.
{"step": "CH3NC(CH3)(O)NCH2* → CH3NC(CH3)O* + CH2N*", "face": "Co(0001)", "about": "Part of a network of reactions for the thermal atomic layer deposition of Co on itself. The slab was cut from the crystal at rev-vdW-DF2's lattice (a = 2.478, c = 4.003 Å), and is 6.0 Å thick, with its lowest 50% of atoms held. It's a magnet in rev-vdW-DF2, with up to 1.7 μB on an atom, and the learned potentials that proposed its structures take no spin. In rev-vdW-DF2's tests of this slab with Cl, CO and an adatom, a finer k-mesh than the energies' moved an energy of adsorption by up to 0.02 eV (1.2%), a wider cell (where the site was the same) by 0.01 eV (0.7%), and more held layers by 0.02 eV (0.9%), where the percentages are of those energies' mean size. r²SCAN+rVV10 makes the clean slab a stronger magnet than rev-vdW-DF2 does (1.80 μB an atom against 1.67), and can stand apart on it: counted from CH₄ and H₂, it puts a C atom 0.67 eV higher, against at most 0.13 on the pure metals without spin.", "method": "Plane-wave PAW DFT in our DFT code. rev-vdW-DF2 made the structures and vibrations, from starts that learned potentials proposed, and r²SCAN+rVV10, optB88-vdW and RPBE are single points on those structures. optB88-vdW is close kin to rev-vdW-DF2, so their agreement shows little, and RPBE has no dispersion, so it binds large fragments too weakly. A star marks what is adsorbed. Each fragment is alone in its cell on a clean face, where a film that grows is crowded and rough. Energies are electronic, with no zero-point energy unless they say so. The slab is Co64, with its lowest 32 atoms held, in a cell of 0.85 nm² by 22.5 Å, with a dipole correction. Its k-mesh is 2×2 shifted for structures and 3×3 shifted for energies, which are extrapolated from a Gaussian smearing of 0.2 eV. Each energy had a search for lower electronic states. rev-vdW-DF2's also tested for a magnet, and the other methods have spin only where it found one. Wavenumbers are with the slab held still, so by the reduced mass the stretch of a bond to one of its atoms is too low, by up to about half where that atom is much the lighter. Reactants and products are each at their lowest found, and apart, from runs that aren't among those timed here. Atoms count as bonded within 1.22 times the sum of their covalent radii plus 0.1 Å, and hollows of different stacking aren't told apart.", "search": "The learned potential PET-MAD began 18 scans and 40 guesses with the bonds half made, and refined the lowest, which it also tried at 24 other places. Another learned potential climbed from 32 copies of the lowest tops. DFT tried 3 of the lowest paths, and a lower one may exist. Moves between sites and conformers are taken to be faster than the step. One calculator jumped between all these structures, which is the likely cause of any warning on its trajectory's energy.", "known_errors": ["Against 15 barriers of small molecules on Ru, Rh, Ir and NiAl, derived from measurements (three are those of functionals that match molecular beams, one of them RPBE), the mean absolute error was 0.41 eV (46% of the mean size) in rev-vdW-DF2, 0.50 (55%) in r²SCAN+rVV10, 0.35 (39%) in optB88-vdW and 0.16 (18%) in RPBE. On average rev-vdW-DF2 put the 7 from the gas 0.56 eV (77%) too low, the 5 splittings on the surface 0.29 eV (31%) too low and the 3 recombinations 0.28 eV (22%) too high. In rev-vdW-DF2, 29 differences between them of over 0.2 eV (0.87 on average) were 58% off, and 86% had the right sign. So rev-vdW-DF2 missed our pass mark (0.2 eV and 25%, with differences under 50% off and 85% right in sign). RPBE met it. Trends between faces are barely tested. No measured case had a halogen, a precursor or a large ligand, or was on Mo or a silicide.", "A random 162 steps were searched again on PET-MAD alone, about three times as hard and from another seed. In rev-vdW-DF2 its top was over 0.1 eV lower (about 14% of a typical barrier) in 24, and that much higher in 11. Only 10 of the lower ones were converged saddles that lead to the products, and those were at most 0.5 eV lower.", "As a test of the program alone, VASP made r²SCAN+rVV10 single points on the same structures for 1099 steps of smaller fragments without spin. Its barriers differed from our DFT code's by a mean 0.004 eV (0.6% of their mean size), and by at most 0.03."], "outcome": "The top is a saddle that was converged on DFT's forces, with a negative curvature along its mode. DFT relaxations from its two sides gave the structures before and after it. Those could stop at 0.05 eV/Å, so either may be a shelf and no true minimum.", "top_above_the_reactants_eV": {"rev-vdW-DF2": 0.2, "r²SCAN+rVV10": 0.49, "optB88-vdW": 0.14, "RPBE": 0.2, "range": "0.35 eV, 136% of their mean size (0.35 eV without RPBE)"}, "reaction_energy_eV": {"rev-vdW-DF2": -1.34, "r²SCAN+rVV10": -1.31, "optB88-vdW": -1.43, "RPBE": -1.64, "range": "0.33 eV, 23% of their mean size (0.12 eV without RPBE)", "signs": "agree"}, "rates": {"about": "By transition-state theory, at kT/h over the highest in free energy of the top and the two sides, with no tunnelling, diffusion or count of equivalent paths. Where two fragments meet, a constant is per site, and is to be multiplied by both coverages. The adsorbate's atoms vibrate harmonically on a rigid slab, with imaginary modes and those under 50 cm⁻¹ raised to that, which understates the entropy of what is loosely bound.", "°C": [200, 300, 400], "forward": {"rev-vdW-DF2_zero_point_change_to_the_top_eV": -0.03, "rev-vdW-DF2_prefactor_over_the_top_at_300_°C_per_s": "1.6e+13", "log10_rate_constant_per_s": {"rev-vdW-DF2": [11.3, 11.7, 12.0], "r²SCAN+rVV10": [8.2, 9.2, 9.8], "optB88-vdW": [12.0, 12.3, 12.5], "RPBE": [11.3, 11.7, 12.0], "range": [3.8, 3.1, 2.7], "range_without_RPBE": [3.8, 3.1, 2.7]}}, "backward": {"rev-vdW-DF2_zero_point_change_to_the_top_eV": -0.04, "rev-vdW-DF2_prefactor_over_the_top_at_300_°C_per_s": "5.3e+11", "log10_rate_constant_per_s": {"rev-vdW-DF2": [-4.2, -1.5, 0.5], "r²SCAN+rVV10": [-7.1, -3.8, -1.5], "optB88-vdW": [-4.5, -1.7, 0.3], "RPBE": [-7.4, -4.1, -1.7], "range": [3.2, 2.6, 2.2], "range_without_RPBE": [2.9, 2.3, 2.0]}}}, "in_rev-vdW-DF2": {"apart": {"CH3NC(CH3)(O)NCH2*": "C to 2 Co; H to 1 Co; N to 2 Co (×2); O to 1 Co", "CH2N*": "C to 1 Co; N to 3 Co", "CH3NC(CH3)O*": "N to 2 Co; O to 1 Co"}, "along_the_path": {"before": {"eV_against_the_top_on_the_structures_mesh": -0.08, "parting_N4–C5_Å": 1.56, "bonded": "C to 1 Co; N to 2 Co (×2); O to 1 Co"}, "top": {"eV_against_the_top_on_the_structures_mesh": 0.0, "parting_N4–C5_Å": 1.8, "bonded": "C to 1 Co; N to 2 Co (×2); O to 1 Co"}, "after": {"eV_against_the_top_on_the_structures_mesh": -1.46, "parting_N4–C5_Å": 3.06, "bonded": "C to 1 Co; N to 3 Co; O to 1 Co; N to 2 Co"}}, "at_the_top": {"bonds_to_the_slab_Å": {"C1–Co(s)": [2.0], "N4–Co(s)": [1.89, 1.97], "O10–Co(s)": [1.91], "N11–Co(s)": [1.97, 2.03]}, "own_bonds_Å": {"C1–N4": 1.41, "N4–C5": 1.8, "C5–C6": 1.51, "C5–O10": 1.31, "C5–N11": 1.47, "N11–C12": 1.47}, "bader_charge_e": -1.25, "bader_charges_e": {"C1": 0.2, "N4": -0.94, "C5": 1.11, "C6": 0.03, "O10": -1.11, "N11": -0.97, "C12": 0.3}, "work_function_eV": {"clean": 5.21, "with_it": 4.12}, "d_band_centre_of_the_bonded_atoms_when_clean_eV": -1.39, "moment_of_the_cell_μB": {"clean": 106.89, "with_it": 104.86}, "largest_move_of_a_slab_atom_Å": 0.18, "wavenumbers_cm-1": "430i 107 119 141 168 195 218 239 270 298 336 364 379 428 445 540 560 571 582 725 893 947 996 1033 1061 1071 1089 1101 1141 1292 1344 1375 1392 1406 1420 1435 1441 2822 2910 2920 2958 2963 2975 3030 3052", "structure_Å": "C1 0.00 0.00 2.00; H2 -0.91 0.37 2.50; H3 0.92 0.27 2.54; N4 -0.08 -1.32 1.50; C5 0.64 -2.73 2.35; C6 0.49 -2.48 3.83; H7 0.90 -1.51 4.15; H8 0.99 -3.28 4.39; H9 -0.58 -2.51 4.06; O10 -0.05 -3.76 1.92; N11 1.97 -2.60 1.73; C12 3.00 -2.04 2.62; H13 2.74 -1.05 3.02; H14 3.20 -2.73 3.45; H15 3.96 -1.93 2.07; Co(s) 0.05 0.60 0.08; Co(s) -1.24 -1.61 0.04; Co(s) 1.33 -1.58 0.16; Co(s) -0.02 -3.85 0.01; Co(s) 2.51 -3.73 0.13"}}, "run_times": ["a search for a fragment's poses with the learned potential PET-MAD (79 atoms): 778 s on 16 vCPUs (AMD EPYC).", "a search for a step's saddles with the learned potential PET-MAD (79 atoms): 539 s on 16 vCPUs (AMD EPYC).", "rev-vdW-DF2 search for a saddle and its ends in our DFT code, with the learned potential PET-MAD choosing the steps, 2 runs (79 atoms): 662 to 806 s each on 16 vCPUs (AMD EPYC, Intel Xeon).", "rev-vdW-DF2 relaxation of a slab in our DFT code (64 atoms): 82 s on 16 vCPUs (Intel Xeon).", "rev-vdW-DF2 single point on a slab in our DFT code, with a search for lower electronic states, 3 runs (64 to 79 atoms): 138 to 294 s each on 16 vCPUs (AMD EPYC, Intel Xeon).", "r²SCAN+rVV10 single point on a slab in our DFT code, with a search for lower electronic states, 2 runs (64 to 79 atoms): 241 to 380 s each on 16 vCPUs (AMD EPYC).", "optB88-vdW single point on a slab in our DFT code, with a search for lower electronic states, 2 runs (64 to 79 atoms): 211 to 277 s each on 16 vCPUs (Intel Xeon).", "RPBE single point on a slab in our DFT code, with a search for lower electronic states, 2 runs (64 to 79 atoms): 124 to 502 s each on 16 vCPUs (AMD EPYC, Intel Xeon).", "searches for saddles and their ends with a learned potential, and not DFT (79 atoms): 18 s on one shared H100.", "rev-vdW-DF2 force constants of an adsorbate by finite differences in our DFT code, 3 runs (79 atoms): 843 to 1,934 s each on 16 vCPUs (AMD EPYC, Intel Xeon)."]}